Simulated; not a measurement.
{"formula": "Pd3Cu2In2", "space_group": "C2/m", "property": "electric field gradients and quadrupole couplings", "method": {"name": "r²SCAN", "program": "our DFT code", "known_error": "In our tests on 74 crystals, 83 quadrupole couplings of various elements lay typically 10% from the measured ones, and within 25% four times in five, though small ones can be far off."}, "notes": ["The gradients are for atoms at rest. Vzz is the tensor's principal value of largest size. A coupling is the size of eQVzz/h, for the isotope's tabulated quadrupole moment Q (Stone, IAEA, INDC(NDS)-0833, 2021). A site's number counts its element's sites in the structure's order.", "Spin–orbit coupling is left out, which can move the gradients at and beside In. In our tests it moved some heavy elements' by next to nothing, and Bi's in Bi₂Se₃ by over half."], "caution": "Some of these results are doubtful; see the notes after them.", "values": {"sites": {"Pd1": {"Vzz_1e21_V_per_m2": 5.54, "asymmetry": 0.67, "isotope": "105Pd", "quadrupole_coupling_size_MHz": 88.3, "highest_NQR_line_MHz": 24.7}, "Pd2": {"Vzz_1e21_V_per_m2": 2.53, "asymmetry": 0.4, "isotope": "105Pd", "quadrupole_coupling_size_MHz": 40.4, "highest_NQR_line_MHz": 11.8}, "Cu": {"Vzz_1e21_V_per_m2": 0.9, "asymmetry": 0.96, "Vzz_axis": "at 73° to its shortest bond (to Cu)", "isotope": "63Cu", "quadrupole_coupling_size_MHz": 4.78, "highest_NQR_line_MHz": 2.74}, "In": {"Vzz_1e21_V_per_m2": 6.66, "asymmetry": 0.2, "isotope": "115In", "quadrupole_coupling_size_MHz": 124, "highest_NQR_line_MHz": 20.7}}}, "structure": {"cell": {"a": 8.421, "b": 4.173, "c": 6.281, "beta": 101.41}, "sites": [["Pd", "2a", 0, 0, 0], ["Pd", "4i", 0.4064, 0, 0.2894], ["Cu", "4i", 0.1246, 0, 0.4293], ["In", "4i", 0.2992, 0, 0.8292]], "relaxed_in": "r²SCAN", "starting_structure": "a calculated one from the Alexandria database"}, "ground_state": {"method": "r²SCAN", "program": "our DFT code", "energy_above_hull_meV_per_atom": 67, "magnetic_order": "none"}, "notes_on_the_results": {"notes": ["By Löwdin's projections, Cu's d orbitals hold 9.78 electrons, and dxy + dx²−y² − (dxz + dyz)/2 − dz² is +0.01, with z along the axis of Vzz. These counts move charge from anions to cations, so they compare only between sites with like neighbours, and to about 0.03 electron. A positive imbalance makes Vzz more positive, but uneven p orbitals, which aren't counted, often outweigh it.", "The gradient at Pd1 and Pd2 is what is left of large parts that cancel. In our repeats of gradients over 0.3 × 10²¹ V/m² that passed our other checks, our DFT code's and VASP's sizes differed by over a quarter at 3 of 36 sites of Pd and 12 of 55 of Pt.", "At Pd1, Pd2 and In, a coarser mesh of k-points may change the gradient by up to a quarter, or by 0.04 × 10²¹ V/m² where it is small.", "Where the asymmetry is near 1, Vzz's sign and axis say little."]}, "run_times": {"this_property": ["Our DFT code, r²SCAN single point with electric field gradients, 2 runs (7 atoms): 20 s (1,728 k-points) and 29 s (3,750 k-points) on 16 vCPUs (AMD EPYC).", "Our DFT code, r²SCAN single point (7 atoms, 810 k-points): 41 s on 4 vCPUs (Intel Xeon).", "Together these used 16 vCPU-minutes."]}}